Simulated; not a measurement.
{"formula": "RbGeSbO5", "space_group": "Pna2_1", "property": "band gap", "method": {"name": "HSE06, without phonons or spin–orbit coupling, but for the values that name the coupling", "program": "dft", "known_error": "In our tests on crystals other than halides to which it gave 4 to 6 eV, HSE06 missed 14 measured band gaps by 0.4 eV on average, nearly always too narrow, and 28 edges of absorption by as much, either way."}, "notes": ["The change that spin–orbit coupling makes to the gap is from HSE06 made self-consistent with it."], "values": {"band_gap_eV": 4.31, "gap_type": "direct", "valence_top_at": "Γ", "conduction_bottom_at": "Γ", "least_direct_gap_eV": 4.31, "band_gap_with_spin_orbit_eV": 4.31, "least_direct_gap_with_spin_orbit_eV": 4.31}, "structure": {"cell": {"a": 13.428, "b": 6.727, "c": 10.818}, "sites": [["Rb", "4a", 0.1102, 0.1962, 0], ["Rb", "4a", 0.1139, 0.7774, 0.2443], ["Ge", "4a", 0.0006, 0.3198, 0.3159], ["Ge", "4a", 0.1807, 0.0087, 0.5648], ["Sb", "4a", 0.119, 0.5053, 0.5638], ["Sb", "4a", 0.2465, 0.7556, 0.817], ["O", "4a", 0.0084, 0.5394, 0.6803], ["O", "4a", 0.014, 0.4918, 0.4351], ["O", "4a", 0.103, 0.8346, 0.8353], ["O", "4a", 0.1045, 0.213, 0.5971], ["O", "4a", 0.1095, 0.8001, 0.5258], ["O", "4a", 0.109, 0.1772, 0.2994], ["O", "4a", 0.2211, 0.5475, 0.6907], ["O", "4a", 0.2224, 0.4662, 0.4381], ["O", "4a", 0.233, 0.5513, 0.945], ["O", "4a", 0.2372, 0.4567, 0.1869]], "relaxed_in": "r²SCAN", "starting_structure": "a measured one from the Crystallography Open Database"}, "ground_state": {"method": "r²SCAN", "program": "dft", "energy_above_hull_meV_per_atom": 0, "band_gap_eV": 3.2, "band_gap_with_spin_orbit_eV": 3.21, "magnetic_order": "none"}, "run_times": {"this_property": ["HSE06 single point with band energies, 2 runs (64 atoms): 43 s (4 k-points, bands at 1 k-point) and 96 s (8 k-points, bands at 6 k-points) on 32 vCPUs (AMD EPYC).", "HSE06+SOC single point with band energies (64 atoms, 4 k-points, bands at 1 k-point): 5.4 min on 32 vCPUs (AMD EPYC).", "Together these used 4.1 vCPU-hours."]}}